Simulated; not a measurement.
{"formula": "Sr2Pt6BSb", "space_group": "R-3m", "property": "Mössbauer parameters", "of": {"nucleus": "121Sb"}, "method": {"name": "r²SCAN", "program": "dft", "known_error": "In our tests its isomer shifts missed 16 measured ones by 0.5 mm/s on average, and its quadrupole couplings missed 83 measured ones of various elements, three of them Sb's, by 10% in the median."}, "notes": ["The parameters are for atoms at rest. Velocities are for the γ ray of 37.13 keV. The coupling is eQVzz, for the ground level's tabulated quadrupole moment Q of −543 mb (Stone, IAEA, INDC(NDS)-0833, 2021).", "The isomer shift is against InSb, from the density at the nucleus by a straight line that is fitted to the measured shifts of 16 sites. In our tests that line put InSb itself at +0.47 mm/s, and not at zero. How well it ranks similar crystals hasn't been tested.", "Spin–orbit coupling is left out, which can move the gradients at and beside Pt and Sb. In our tests it moved some heavy elements' by next to nothing, and Bi's in Bi₂Se₃ by over half."], "structure": {"cell": {"a": 5.891, "c": 19.315}, "sites": [["Sr", "6c", 0, 0, 0.2189], ["Pt", "18h", 0.1583, 0.8417, 0.6088], ["B", "3a", 0, 0, 0], ["Sb", "3b", 0, 0, 0.5]], "relaxed_in": "r²SCAN", "starting_structure": "a calculated one from the Alexandria database"}, "values": {"sites": {"Sb": {"isomer_shift_mm_per_s": 3.03, "quadrupole_coupling_mm_per_s": 4.37, "Vzz_1e21_V_per_m2": -9.98, "asymmetry": 0, "Vzz_axis": "along c"}}}, "ground_state": {"method": "r²SCAN", "program": "dft", "energy_above_hull_meV_per_atom": 34, "magnetic_order": "none"}, "notes_on_the_results": {"notes": ["By Löwdin's projections, Sb's valence shell holds 1.41 s and 3.41 p electrons, of which the p orbital along the axis of Vzz holds 1.19 electrons, and the two across it 1.11 each on average. These counts move charge from anions to cations, so they compare only between sites with like neighbours, and to about 0.03 electron. In our tests an imbalance of under 0.2 electron followed the gradient poorly. In a few test crystals an s electron was worth about −19 mm/s of shift, and a p electron +1."]}, "run_times": {"this_property": ["r²SCAN single point with electric field gradients, 2 runs (10 atoms): 12 s (11×11×11 k-mesh) and 15 s (1,960 k-points) on 16 vCPUs (AMD EPYC).", "r²SCAN single point (10 atoms, 675 k-points): 31 s on 4 vCPUs (AMD EPYC).", "Together these used 9.3 vCPU-minutes."]}}